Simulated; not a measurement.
{"formula": "Co4Ir3", "space_group": "P-1", "property": "Mössbauer parameters", "of": {"nucleus": "193Ir"}, "method": {"name": "r²SCAN", "program": "dft", "known_error": "These runs use the DFT code's usual PAW data, as the ground state did."}, "notes": ["The hyperfine field rests on the calculated magnetic order, leaves out its orbital and dipolar parts, which can be as large, and isn't given as a value. It has hardly been tested at this nucleus, and may be several times off.", "Spin–orbit coupling is left out, which can move the gradients at and beside Ir. In our tests it moved some heavy elements' by next to nothing, and Bi's in Bi₂Se₃ by over half.", "The gradients are those of the magnetic state, whose order, uneven filling of the orbitals or slight distortion can give a site a gradient or an asymmetry that the structure's symmetry forbids.", "Where the asymmetry is near 1, the signs and Vzz's axis say little.", "The remaining notes are on the crystal's structure and ground state.", "r²SCAN puts the magnetic metals Cr, Fe and Co too low in energy beside many of their compounds, so one that has been made can seem unstable, most of all where that element is among its competing phases.", "The magnetic orders were compared without spin–orbit coupling, which is strong on Ir, and can change which is lowest.", "r²SCAN can give a metal moments that are too large, or that the real one lacks, and can choose the wrong order."], "caution": "Some of these results are doubtful; see the notes after them.", "structure": {"cell": {"a": 5.213, "b": 5.919, "c": 6.416, "alpha": 111.63, "beta": 91.58, "gamma": 103.18}, "sites": [["Co", "1a", 0, 0, 0], ["Co", "1d", 0.5, 0, 0], ["Co", "2i", 0.0724, 0.2824, 0.4253], ["Co", "2i", 0.2138, 0.8597, 0.2828], ["Co", "2i", 0.3542, 0.4228, 0.143], ["Ir", "2i", 0.1406, 0.5817, 0.8598], ["Ir", "2i", 0.2793, 0.1438, 0.722], ["Ir", "2i", 0.429, 0.7168, 0.5702]], "relaxed_in": "r²SCAN", "starting_structure": "a calculated one from the Alexandria database"}, "values": {"sites": {"Ir1": {"isomer_shift_mm_per_s": 0.45, "quadrupole_splitting_mm_per_s": -1.06, "Vzz_1e21_V_per_m2": -6.21, "asymmetry": 0.82, "Vzz_axis": "towards a neighbouring Ir", "contact_hyperfine_field_T": null}, "Ir2": {"isomer_shift_mm_per_s": 0.4, "quadrupole_splitting_mm_per_s": -0.7, "Vzz_1e21_V_per_m2": -4.15, "asymmetry": 0.8, "Vzz_axis": "towards a neighbouring Ir", "contact_hyperfine_field_T": null}, "Ir3": {"isomer_shift_mm_per_s": 0.47, "quadrupole_splitting_mm_per_s": 1.01, "Vzz_1e21_V_per_m2": 6.11, "asymmetry": 0.68, "Vzz_axis": "at 46° to its shortest bond (to Co)", "contact_hyperfine_field_T": null}}, "mean_isomer_shift_mm_per_s": 0.44}, "ground_state": {"method": "r²SCAN", "program": "dft", "energy_above_hull_meV_per_atom": 78, "magnetic_order": "ferromagnetic"}, "notes_on_the_results": {"notes": ["The parameters are for atoms at rest. Velocities are for the γ ray of 73 keV. The splitting has the sign of eQVzz, for the ground level's tabulated quadrupole moment Q of +751 mb (Stone, IAEA, INDC(NDS)-0833, 2021). A site's number counts its element's sites in the structure's order.", "At Ir1 the calculation gives a contact hyperfine field of −77.3 T, counted as positive along the crystal's net spin moment.", "At Ir2, a coarser mesh of k-points changes the quadrupole splitting by 0.04 mm/s.", "At Ir2 the calculation gives a contact hyperfine field of −86.3 T, counted as positive along the crystal's net spin moment.", "At Ir3 the calculation gives a contact hyperfine field of −69.9 T, counted as positive along the crystal's net spin moment.", "By Löwdin's projections in the DFT code, Ir1's d orbitals hold 8.09 electrons, and dxy + dx²−y² − (dxz + dyz)/2 − dz² is +0.09, with z along the axis of Vzz; Ir2's d orbitals hold 8.09 electrons, and dxy + dx²−y² − (dxz + dyz)/2 − dz² is +0.08, with z along the axis of Vzz; Ir3's d orbitals hold 8.05 electrons, and dxy + dx²−y² − (dxz + dyz)/2 − dz² is −0.12, with z along the axis of Vzz. These counts move charge from anions to cations, so they compare only between sites with like neighbours, and to about 0.03 electron. A positive imbalance makes Vzz more positive, but uneven p orbitals, which aren't counted, often outweigh it.", "The isomer shift is against Ir metal, from the density at the nucleus by a straight line that is fitted to the measured shifts of 7 sites. So few sites make the known error itself unsure, and five of them are complex ions, which we calculated in salts of our own choice."]}, "run_times": {"this_property": ["r²SCAN single point with electric field gradients (14 atoms, 1,080 k-points, spin-polarised): 4.5 min on 16 vCPUs (Intel Xeon).", "r²SCAN single point with electric field gradients on a coarser k-mesh as a check (14 atoms, 539 k-points, spin-polarised): 2.9 min on 16 vCPUs (Intel Xeon).", "r²SCAN single point (14 atoms, 576 k-points, spin-polarised): 4.7 min on 16 vCPUs (AMD EPYC).", "Together these used 3.2 vCPU-hours."]}}